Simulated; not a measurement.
{"formula": "Rh2Ti4S9", "space_group": "P-3c1", "property": "optical response and colour of a metal", "method": {"name": "r²SCAN", "program": "dft", "known_error": "In our tests on 21 metals, its reflectance near 633 nm missed the measured one by 4 percentage points in the median, but by 19 to 28 in copper, TiN and AuAl₂, and in an earlier test by 38 in VN."}, "notes": ["The spectrum is that of independent particles, without local fields or spin–orbit coupling. The free electrons' damping isn't calculated, but taken as 0.1 eV. The transitions between bands are smeared by 0.1 eV, and their lifetimes, which would smooth peaks and dips, are left out.", "A reflectance is a flat surface's at normal incidence, and the colour is that of its mirror reflection in daylight. They and ε are means over polarisations. The film is free-standing and has that mean ε, and the sunlight is AM1.5G. The sphere is far smaller than the wavelength, and a value for a range is a mean over photon energy.", "The lowest plasmon is taken as the first energy at which ε₁ rises through zero with an ε₂ under 2, or under 5 if that zero is sharp. The strongest peak of energy loss can lie far higher. Over 8 eV ε₁ often grazes zero, so the plasmon can be many eV wide, and another zero could have counted. Its energy hasn't been tested against measurement."], "structure": {"cell": {"a": 5.96, "c": 16.875}, "sites": [["Rh", "4c", 0, 0, 0.1584], ["Ti", "4d", "1/3", "2/3", 0.0027], ["Ti", "4d", "1/3", "2/3", 0.3264], ["S", "6f", 0.3174, 0, 0.25], ["S", "12g", 0.0019, 0.3442, 0.9147]], "relaxed_in": "r²SCAN", "starting_structure": "a calculated one from the Alexandria database"}, "values": {"unscreened_plasma_energy_of_free_electrons_eV": 1.27, "least_unscreened_plasma_energy_over_polarisations_eV": 0.84, "polarisation_of_plasmon_and_onset": "along c", "lowest_plasmon_eV": 21.41, "interband_onset_eV": null, "reflectance_percent": {"450 nm": 35, "550 nm": 37, "633 nm": 43, "650 nm": 45}, "permittivity_at_633_nm": {"ε1": 0.91, "ε2": 12}, "interband_ε2": {"0.5 eV": 69, "0.75 eV": 38, "1 eV": 19, "1.25 eV": 16, "1.5 eV": 15, "2 eV": 11, "3 eV": 9.4, "5 eV": 8.0}, "colour_CIELAB": {"L*": 67, "a*": 6, "b*": 3, "C*": 7}, "sunlight_absorbed_by_an_opaque_piece_percent": 54, "daylight_through_a_10_nm_film_percent": 42, "width_of_hyperbolic_range_eV": 0.0, "absorption_of_a_small_sphere_in_water_um2_per_um3": {"400 to 700 nm": 18, "700 to 1350 nm": 8.1}, "mean_interband_ε2_from_800_to_2500_nm": 28}, "ground_state": {"method": "r²SCAN", "program": "dft", "energy_above_hull_meV_per_atom": 81, "magnetic_order": "none"}, "notes_on_the_results": {"notes": ["The free electrons' plasma energy is 1.27 eV (0.8 across c and 1.9 along c). The plasmon is given for light polarised along c, where the crystal conducts best. That polarisation's ε₁ first rises through zero at 1.27 eV, but with an ε₂ of 14 that is too damped to count as a plasmon. The lowest zero that is sharp, or has little loss, is the plasmon at 21.41 eV.", "For light polarised along c, the ε₂ of the transitions between bands is already over 1 at 0.3 eV, the lowest energy that is looked at, so no onset is given. A clear window, in which it stays under 1 just above the plasmon, is looked for only where the plasmon lies under 5 eV.", "The absorption of a small sphere of it in water has no strong, clear peak between 0.5 and 5 eV, but rises to 51 μm² per μm³ by 5 eV. The sphere's plasmon needs ε₁ near −3.5 and a small ε₂.", "From 0.3 eV, the lowest energy that is looked at, to 0.82 eV, ε₁ is negative for one polarisation and positive for another, and that is the widest of several such stretches. But to count as hyperbolic it has to be larger in size than ε₂ in both, and no such range is 0.05 eV wide. Within that stretch it comes nearest at 0.52 eV, where ε is 18 + 54i across c and −32 + 95i along c.", "The remaining notes are on the crystal's structure and ground state.", "The crystal's relaxation began in space group C2/c with 30 atoms in the primitive cell, and ended within 0.03 Å of the higher symmetry of space group P-3c1."]}, "run_times": {"this_property": ["r²SCAN single point with independent-particle optics (30 atoms, 120 k-points, 60-point k-mesh for the optics, 350 bands, k·p interpolation between the k-points): 2.4 min on 16 vCPUs (Intel Xeon)."]}}